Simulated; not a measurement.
{"material": "amorphous Mg₀.₆Si₀.₄O₁.₀₂N₀.₂₅ on 4H-SiC", "family": "amorphous insulators on GaN and silicon carbide", "design": {"channel": "4H-SiC", "host": "Mg", "guest": "Si", "share": 0.4, "nitrogen": 0.2}, "what": "one cell of amorphous Mg₀.₆Si₀.₄O₁.₀₂N₀.₂₅", "formula": "Mg33N14O56Si22", "method": "Quenched from the melt with the learned potential PET-MAD, which also gave the vibrations, and relaxed with its cell in r²SCAN (our DFT code). The gap with vibrations is from one snapshot, so its difference from the gap at rest is noisy. A gap is at Γ. It passes over one filled level for every 20 anions, and up to as many empty ones that are spread over fewer than ten atoms. The optical permittivity is from r²SCAN in VASP.", "check_against_measurements": {"summary": "Barriers for holes were compared with 18 photoemission values from three groups, mostly of simple oxides on GaN. A change of insulator within one group's values was 0.63 eV off, against 1.03 eV for predicting no change, but among the metal oxides alone it was hardly better than predicting no change. Barriers for electrons failed the same check (1.6 eV off, no better than no change), and oxynitrides, the interface's own dipole and the other properties are unchecked.", "properties": {"barrier for holes": {"bar": "missed, with an error in a change of 0.63 eV, where 0.5 was allowed and predicting no change gives 1.03", "least_change_taken_as_resolved": "0.65 eV"}}, "failed": {"barrier for electrons": "an error in a change of 1.63 eV, against a bar of 0.50 and 1.60 for predicting no change"}}, "known_limit": "Against 12 measured cases on GaN and SiC, ten of this method's conduction edges were within about 0.8 eV, as often high as low. MgO's was about 3 eV too low, and that of an oxide of Al and Ti 1.5 eV too high. So a change in the barrier for electrons between insulators was no better than predicting none.", "caveats": ["By our own rule, a cell is partly crystallised if its cations' strongest Bragg peak is over half a perfect crystal's. Glassy ones have 0.15 to 0.4 of it, and some lie between.", "The hybrid's gaps of these glasses can miss those of real films by about 2 eV either way. Silica's is 9.9 eV against a measured 8.9 (Afanas'ev and Stesmans, 2000), and MgO's barriers on GaN are 2.3 eV for holes and 0.1 for electrons, against a measured 1.2 and 2.8 (Supardan and colleagues, 2019)."], "quench_ps": 13.8, "partly_crystallised": false, "density_g_cm3": 2.805, "optical_permittivity_zz": 2.804, "gap_ev": {"r2scan": 3.759, "hse06": 4.694, "dielectric_dependent_pbe0": 6.373, "dielectric_dependent_pbe0_with_vibrations": 5.714}, "cations": {"Mg": {"anions_around": 4.576, "median_bond_angstrom": 2.053}, "Si": {"anions_around": 4.045, "median_bond_angstrom": 1.662}}, "largest_force_left_ev_angstrom": 0.042, "structure_from_learned_potential": {"lattice_angstrom": [[11.44, 0.0, 0.0], [0.0, 11.44, 0.0], [0.0, 0.0, 11.44]], "sites_fractional": [["Si", 0.8858, 0.5302, 0.8912], ["O", 0.2653, 0.8556, 0.5367], ["Si", 0.4694, 0.012, 0.9834], ["O", 0.6055, 0.3077, 0.1168], ["Mg", 0.9988, 0.3871, 0.651], ["O", 0.1815, 0.0676, 0.1924], ["O", 0.0704, 0.3075, 0.7854], ["Mg", 0.4568, 0.4339, 0.8869], ["Mg", 0.5426, 0.2344, 0.3754], ["O", 0.0257, 0.4633, 0.4844], ["O", 0.7769, 0.8522, 0.8118], ["O", 0.5655, 0.9482, 0.5237], ["Si", 0.7284, 0.3343, 0.8065], ["Mg", 0.8616, 0.6893, 0.4656], ["O", 0.1505, 0.3298, 0.0699], ["Mg", 0.4598, 0.2332, 0.1146], ["O", 0.2602, 0.6936, 0.9852], ["Si", 0.0198, 0.7679, 0.2817], ["O", 0.4465, 0.6033, 0.8062], ["Mg", 0.3278, 0.8392, 0.955], ["O", 0.1509, 0.6498, 0.6803], ["O", 0.9266, 0.7053, 0.6272], ["O", 0.4853, 0.122, 0.8882], ["Mg", 0.4177, 0.5087, 0.4466], ["N", 0.7708, 0.4363, 0.9058], ["O", 0.1257, 0.9539, 0.67], ["Mg", 0.7618, 0.7284, 0.6913], ["Si", 0.5955, 0.1747, 0.8135], ["N", 0.5029, 0.7506, 0.6269], ["O", 0.3837, 0.2001, 0.2707], ["O", 0.0742, 0.785, 0.4138], ["Mg", 0.8714, 0.1772, 0.6405], ["Mg", 0.7145, 0.474, 0.578], ["O", 0.9226, 0.2855, 0.3742], ["O", 0.0068, 0.463, 0.2546], ["O", 0.8849, 0.7326, 0.3023], ["Mg", 0.9822, 0.3844, 0.096], ["Mg", 0.3116, 0.1155, 0.8315], ["O", 0.192, 0.3997, 0.6078], ["N", 0.1695, 0.299, 0.3924], ["Mg", 0.8229, 0.1844, 0.0277], ["O", 0.3253, 0.0085, 0.9917], ["Si", 0.258, 0.9008, 0.6737], ["Si", 0.0181, 0.6684, 0.7304], ["N", 0.7326, 0.1905, 0.8675], ["Si", 0.0254, 0.192, 0.8483], ["Si", 0.2634, 0.4041, 0.0304], ["N", 0.6584, 0.5815, 0.6995], ["Si", 0.8732, 0.7963, 0.9113], ["O", 0.4152, 0.937, 0.3177], ["Mg", 0.2012, 0.2096, 0.6069], ["O", 0.7647, 0.0868, 0.5388], ["Mg", 0.4828, 0.8814, 0.746], ["Mg", 0.1948, 0.6929, 0.509], ["Si", 0.3067, 0.2362, 0.3874], ["O", 0.3218, 0.2475, 0.7246], ["O", 0.6695, 0.3524, 0.3252], ["O", 0.4405, 0.7605, 0.1674], ["O", 0.2639, 0.4711, 0.8993], ["N", 0.0226, 0.0715, 0.3825], ["O", 0.3589, 0.0015, 0.6877], ["Mg", 0.2214, 0.3771, 0.7699], ["Mg", 0.4018, 0.624, 0.0769], ["O", 0.499, 0.8911, 0.9165], ["O", 0.2909, 0.4988, 0.133], ["O", 0.9706, 0.2353, 0.9708], ["Mg", 0.3874, 0.9766, 0.4823], ["Si", 0.0421, 0.215, 0.431], ["O", 0.017, 0.8991, 0.2189], ["N", 0.8164, 0.5077, 0.4219], ["O", 0.401, 0.3287, 0.4466], ["Si", 0.628, 0.0692, 0.5735], ["Si", 0.7043, 0.2705, 0.2113], ["O", 0.9651, 0.0987, 0.1498], ["Mg", 0.795, 0.0179, 0.8526], ["Mg", 0.2763, 0.6432, 0.8186], ["Mg", 0.6449, 0.591, 0.8733], ["N", 0.0134, 0.7545, 0.8543], ["O", 0.5497, 0.1784, 0.5338], ["O", 0.5287, 0.7576, 0.3889], ["O", 0.1381, 0.1072, 0.8851], ["Si", 0.5141, 0.6075, 0.678], ["O", 0.8056, 0.3408, 0.68], ["N", 0.6855, 0.1352, 0.2711], ["Mg", 0.1694, 0.543, 0.2487], ["Mg", 0.8302, 0.1165, 0.3791], ["O", 0.613, 0.0602, 0.7179], ["Mg", 0.0445, 0.9497, 0.8192], ["Si", 0.6907, 0.4989, 0.3411], ["O", 0.2896, 0.1215, 0.4724], ["N", 0.5119, 0.0592, 0.1134], ["O", 0.7451, 0.0341, 0.0665], ["Si", 0.9361, 0.4341, 0.3728], ["O", 0.927, 0.9417, 0.9378], ["N", 0.2428, 0.5472, 0.4144], ["O", 0.7235, 0.7742, 0.525], ["O", 0.4446, 0.4977, 0.6133], ["N", 0.5749, 0.3182, 0.773], ["O", 0.8213, 0.3142, 0.1454], ["O", 0.5886, 0.5225, 0.4334], ["O", 0.0946, 0.6883, 0.193], ["Mg", 0.7503, 0.7348, 0.1919], ["Mg", 0.1141, 0.1613, 0.0572], ["Mg", 0.0892, 0.673, 0.0158], ["O", 0.3729, 0.3168, 0.0019], ["Mg", 0.4536, 0.3171, 0.6277], ["N", 0.6434, 0.8828, 0.226], ["O", 0.9392, 0.1022, 0.7769], ["O", 0.2925, 0.8184, 0.7834], ["O", 0.9781, 0.5289, 0.9987], ["N", 0.0257, 0.2175, 0.5734], ["O", 0.8101, 0.6543, 0.8834], ["O", 0.8453, 0.7809, 0.0546], ["Mg", 0.8883, 0.9428, 0.0989], ["Mg", 0.348, 0.0343, 0.1996], ["O", 0.9663, 0.5304, 0.7667], ["Si", 0.5062, 0.8351, 0.2674], ["Mg", 0.6743, 0.4582, 0.071], ["Si", 0.6463, 0.0207, 0.1717], ["Mg", 0.0989, 0.9404, 0.4944], ["Si", 0.585, 0.7966, 0.5138], ["Si", 0.0531, 0.0373, 0.242], ["Si", 0.1706, 0.4344, 0.4729], ["O", 0.6966, 0.5617, 0.2139], ["O", 0.5418, 0.5368, 0.0014]]}, "structure_after_r2scan": {"lattice_angstrom": [[11.232, -0.143, 0.378], [-0.143, 11.368, -0.191], [0.378, -0.191, 11.662]], "sites_fractional": [["Si", 0.8857, 0.5169, 0.9018], ["O", 0.2648, 0.8481, 0.5301], ["Si", 0.4504, 0.0214, 0.9774], ["O", 0.6226, 0.3171, 0.1058], ["Mg", 0.995, 0.3777, 0.6598], ["O", 0.1726, 0.0866, 0.1853], ["O", 0.056, 0.3012, 0.7985], ["Mg", 0.4745, 0.4296, 0.8798], ["Mg", 0.5457, 0.2357, 0.3762], ["O", 0.0229, 0.459, 0.4915], ["O", 0.7573, 0.8271, 0.8422], ["O", 0.5717, 0.9491, 0.5043], ["Si", 0.7292, 0.333, 0.7948], ["Mg", 0.8828, 0.6948, 0.4662], ["O", 0.1599, 0.3216, 0.0465], ["Mg", 0.4651, 0.2461, 0.1184], ["O", 0.2481, 0.7008, 0.9829], ["Si", 0.0287, 0.7638, 0.2861], ["O", 0.4546, 0.6681, 0.8041], ["Mg", 0.2917, 0.8554, 0.9455], ["O", 0.1522, 0.6459, 0.6825], ["O", 0.9293, 0.6999, 0.6346], ["O", 0.4815, 0.1215, 0.8782], ["Mg", 0.4203, 0.5138, 0.4698], ["N", 0.7817, 0.4068, 0.9114], ["O", 0.112, 0.9411, 0.663], ["Mg", 0.7649, 0.7425, 0.6857], ["Si", 0.5933, 0.17, 0.7946], ["N", 0.5054, 0.7478, 0.6024], ["O", 0.3892, 0.2108, 0.2763], ["O", 0.0632, 0.7628, 0.4236], ["Mg", 0.865, 0.1594, 0.6474], ["Mg", 0.7288, 0.4828, 0.5824], ["O", 0.9262, 0.2748, 0.3852], ["O", 0.0241, 0.4446, 0.2616], ["O", 0.8854, 0.7541, 0.3059], ["Mg", 0.9964, 0.3759, 0.1024], ["Mg", 0.315, 0.1104, 0.8105], ["O", 0.184, 0.4021, 0.6165], ["N", 0.1726, 0.2965, 0.4043], ["Mg", 0.7971, 0.236, 0.996], ["O", 0.303, 0.0273, 0.9823], ["Si", 0.2477, 0.8974, 0.6643], ["Si", 0.0152, 0.6618, 0.7346], ["N", 0.7333, 0.1843, 0.8362], ["Si", 0.02, 0.1754, 0.8505], ["Si", 0.2749, 0.4061, 0.0213], ["N", 0.6626, 0.5929, 0.7072], ["Si", 0.8692, 0.7838, 0.9284], ["O", 0.4219, 0.9389, 0.3178], ["Mg", 0.1976, 0.2024, 0.6105], ["O", 0.7698, 0.0878, 0.5215], ["Mg", 0.4598, 0.8462, 0.7496], ["Mg", 0.1903, 0.6861, 0.513], ["Si", 0.3114, 0.2413, 0.3976], ["O", 0.3177, 0.2481, 0.7201], ["O", 0.6638, 0.3619, 0.3208], ["O", 0.4482, 0.7534, 0.1746], ["O", 0.285, 0.4709, 0.8921], ["N", 0.0416, 0.0632, 0.3954], ["O", 0.3538, 0.9974, 0.6739], ["Mg", 0.2139, 0.3757, 0.7736], ["Mg", 0.393, 0.6396, 0.0658], ["O", 0.4724, 0.8942, 0.9148], ["O", 0.2887, 0.5041, 0.1233], ["O", 0.9692, 0.1958, 0.983], ["Mg", 0.3926, 0.9772, 0.4843], ["Si", 0.043, 0.2062, 0.4442], ["O", 0.0808, 0.8872, 0.2341], ["N", 0.8236, 0.5092, 0.4168], ["O", 0.4064, 0.3337, 0.4583], ["Si", 0.63, 0.0704, 0.5591], ["Si", 0.7078, 0.28, 0.2072], ["O", 0.9275, 0.0535, 0.2082], ["Mg", 0.7884, 0.0137, 0.8769], ["Mg", 0.274, 0.6456, 0.8172], ["Mg", 0.6308, 0.653, 0.8762], ["N", 0.0069, 0.748, 0.857], ["O", 0.5524, 0.1803, 0.5286], ["O", 0.57, 0.7662, 0.3662], ["O", 0.1401, 0.0958, 0.8625], ["Si", 0.5209, 0.6212, 0.6777], ["O", 0.8085, 0.3497, 0.6708], ["N", 0.6701, 0.1459, 0.2601], ["Mg", 0.1808, 0.5369, 0.2589], ["Mg", 0.8309, 0.1119, 0.3514], ["O", 0.6044, 0.0578, 0.6987], ["Mg", 0.0344, 0.9371, 0.8168], ["Si", 0.6946, 0.5057, 0.3456], ["O", 0.298, 0.1219, 0.4723], ["N", 0.4942, 0.0659, 0.1052], ["O", 0.7329, 0.0636, 0.0442], ["Si", 0.9432, 0.4237, 0.3783], ["O", 0.9167, 0.9322, 0.9456], ["N", 0.2499, 0.5426, 0.4219], ["O", 0.7388, 0.785, 0.5246], ["O", 0.4409, 0.5032, 0.6391], ["N", 0.5757, 0.3167, 0.7655], ["O", 0.8373, 0.3115, 0.1518], ["O", 0.5941, 0.5335, 0.4465], ["O", 0.093, 0.668, 0.2013], ["Mg", 0.7502, 0.7394, 0.2085], ["Mg", 0.1476, 0.146, 0.0337], ["Mg", 0.0767, 0.6667, 0.0304], ["O", 0.3917, 0.3247, 0.0018], ["Mg", 0.4566, 0.3176, 0.6282], ["N", 0.6497, 0.8999, 0.1974], ["O", 0.9352, 0.0828, 0.7788], ["O", 0.2737, 0.8249, 0.778], ["O", 0.9813, 0.5154, 0.0008], ["N", 0.0233, 0.2119, 0.5843], ["O", 0.8031, 0.6352, 0.9194], ["O", 0.8569, 0.775, 0.0717], ["Mg", 0.8506, 0.9494, 0.1025], ["Mg", 0.3418, 0.0435, 0.2197], ["O", 0.9625, 0.5258, 0.7728], ["Si", 0.5171, 0.841, 0.2588], ["Mg", 0.668, 0.4836, 0.0638], ["Si", 0.6338, 0.039, 0.1541], ["Mg", 0.0943, 0.9295, 0.4931], ["Si", 0.6001, 0.8012, 0.4988], ["Si", 0.0566, 0.0274, 0.2545], ["Si", 0.1704, 0.4322, 0.4831], ["O", 0.6978, 0.5663, 0.2203], ["O", 0.5395, 0.5528, 0.987]]}, "run_times": ["r²SCAN and HSE06 on the channel's crystal in our DFT code (8 atoms): 8 s on 16 vCPUs (Intel Xeon).", "melt, quench and vibrations of the glass with PET-MAD, 6 runs (125 atoms): 2,626 to 3,524 s each on 4 vCPUs (AMD EPYC).", "r²SCAN relaxation of the glass in our DFT code, 6 runs (125 atoms): 134 to 455 s each on 16 vCPUs (AMD EPYC, Intel Xeon).", "levels of the glass in our DFT code, once with HSE06 and twice with dielectric-dependent PBE0, 6 runs (125 atoms): 234 to 472 s each on 16 vCPUs (AMD EPYC, Intel Xeon).", "melt and quench of the insulator on the channel with PET-MAD, 10 runs (299 atoms): 787 to 2,146 s each on 16 vCPUs (AMD EPYC, Intel Xeon).", "r²SCAN relaxation of the stack in our DFT code, 10 runs (395 atoms): 208 to 486 s each on 16 vCPUs (Intel Xeon)."]}